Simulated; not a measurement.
{"formula": "MgHfIr2", "space_group": "Fm-3m", "property": "Mössbauer parameters", "of": {"nucleus": "193Ir"}, "method": {"name": "r²SCAN", "program": "dft", "known_error": "In our tests its isomer shifts missed 7 measured ones by 0.12 mm/s on average, of a range of 2.5, but none was in an alloy."}, "notes": ["The parameters are for atoms at rest. They are calculated with harder PAW data than usual. Velocities are for the γ ray of 73 keV.", "The isomer shift is against Ir metal, from the density at the nucleus by a straight line that is fitted to the measured shifts of 7 sites. So few sites make the known error itself unsure, and five of them are complex ions, which we calculated in salts of our own choice.", "The values leave out spin–orbit coupling."], "values": {"sites": {"Ir": {"isomer_shift_mm_per_s": 0.45, "quadrupole_splitting_mm_per_s": 0}}}, "structure": {"cell": {"a": 6.347}, "sites": [["Mg", "4a", 0, 0, 0], ["Hf", "4b", 0.5, 0.5, 0.5], ["Ir", "8c", 0.25, 0.25, 0.25]], "relaxed_in": "r²SCAN", "starting_structure": "a calculated one from the Materials Project"}, "ground_state": {"method": "r²SCAN", "program": "dft", "energy_above_hull_meV_per_atom": 0, "magnetic_order": "none"}, "notes_on_the_results": {"notes": ["By Löwdin's projections, Ir's d orbitals hold 8.20 electrons. These counts move charge from anions to cations, so they compare only between sites with like neighbours, and to about 0.03 electron."]}, "run_times": {"this_property": ["r²SCAN single point with electric field gradients, 2 runs (4 atoms, 800 eV cutoff): 38 s (18×18×18 k-mesh) and 69 s (25×25×25 k-mesh) on 4 vCPUs (AMD EPYC).", "r²SCAN single point (4 atoms, 15×15×15 k-mesh): 10 s on 4 vCPUs (AMD EPYC).", "Together these used 7.8 vCPU-minutes."]}}